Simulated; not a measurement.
{"formula": "Ba2Tb2Mn4O11", "space_group": "Ibam", "property": "band gap and magnetic moments under pressure", "method": {"name": "r²SCAN+U (U = 1.7 eV on Mn), from cells of slightly less and more volume with the shape and atoms relaxed, at 0 K", "program": "our DFT code", "known_error": "In our tests of r²SCAN on nine mostly stiff crystals without moments, the gap's dE/d ln V was on average 1.0 eV from the measured one and its dE/dP 7 meV per GPa, though a soft crystal's error per GPa can be many times that, and those tests say nothing of a magnet's slopes; none of those tests used our PAW files with 4f in the core."}, "notes": ["With 4f held in the core, the band edges are those of the other electrons, and the real crystal may have a 4f level between them.", "The remaining notes are on the crystal's structure and ground state.", "Tb is calculated as trivalent, with its 4f electrons held in the core, so their moment and levels are left out. Its PAW file is pslibrary's, regenerated with an added f projector that was set by agreement with VASP.", "Tb's filled 4f level can really lie above the anions' bands, and narrow the gap greatly.", "In our tests on oxides, the gap in r²SCAN with a U missed measured ones by 0.5 eV on average, and was about as often too wide as too narrow.", "r²SCAN+U can choose the wrong magnetic order, or give one to a crystal that really has none."], "caution": "Some of these results are doubtful; see the notes after them.", "structure": {"cell": {"a": 8.189, "b": 15.297, "c": 7.551}, "sites": [["Ba", "8j", 0.2482, 0.2481, 0], ["Tb", "8j", 0.2243, 0.9948, 0], ["Mn", "8g", 0, 0.1248, 0.25], ["Mn", "8g", 0, 0.3881, 0.25], ["O", "4a", 0, 0, 0.25], ["O", "8g", 0, 0.2481, 0.25], ["O", "8j", 0.0276, 0.8837, 0], ["O", "8j", 0.0432, 0.4062, 0], ["O", "16k", 0.2294, 0.4007, 0.2825]], "relaxed_in": "r²SCAN+U (U = 1.7 eV on Mn)", "starting_structure": "a calculated one from the Materials Project"}, "values": {"gap_slope_with_pressure_meV_per_GPa": -12.1, "gap_slope_with_log_volume_eV": 1.68, "least_direct_gap_slope_with_log_volume_eV": 1.42, "log_moment_slope_with_log_volume": 0.25, "hydrostatic_bulk_modulus_GPa": 138}, "ground_state": {"method": "r²SCAN+U", "program": "our DFT code", "energy_above_hull_meV_per_atom": 3, "band_gap_eV": 1.58, "magnetic_order_without_4f_moments": "antiferromagnetic"}, "notes_on_the_results": {"notes": ["With 2% less and more volume (steps of 0.02 in ln V), and the shape and atoms relaxed, in the same magnetic order, the pressure changes by +2.90 and −2.63 GPa, which is a bulk modulus of 138 GPa. Each 1% of volume changes a by 0.39%, b by 0.41% and c by 0.20%.", "The r²SCAN+U gap changes by −35 meV when squeezed and by +32 meV when stretched, so dE/d ln V is 1.68 eV and dE/dP is −12.1 meV per GPa.", "The least direct gap changes by −29 meV when squeezed and by +28 meV when stretched, so its dE/d ln V is 1.42 eV and its dE/dP is −10.3 meV per GPa.", "The integral of the spin density's size, which is 0.86 μB per atom, changes by −0.49% when squeezed and by +0.49% when stretched, so d ln m/d ln V is 0.25.", "Its elastic constants didn't settle whether the structure is mechanically stable, and these results are for it with its symmetry kept."]}, "run_times": {"this_property": ["Our DFT code, r²SCAN+U relaxation in a fixed cell, 6 runs (38 atoms, 75 k-points, spin-polarised): from 61 s (1 step) to 3.6 min (5 steps) on 16 vCPUs, summing to 11 min.", "Our DFT code, r²SCAN+U single point with band energies, 3 runs (38 atoms, 75 k-points, spin-polarised): from 54 s to 55 s (both of those: bands at 35 k-points) on 16 vCPUs (AMD EPYC), summing to 2.7 min.", "Together these used 3.8 vCPU-hours."]}}